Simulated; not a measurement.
{"formula": "C26H30N4S4", "space_group": "P-1", "property": "effective masses", "method": {"name": "r²SCAN+rVV10 without spin–orbit coupling or phonons, as the bare bands' conductivity masses, averaged over each edge's carriers at 300 K", "program": "The DFT code and BoltzTraP2 26.3.1", "known_error": "We have no test on crystals of molecules or on bands as narrow as its electrons', whose masses depend strongly on the functional, and whose real carriers often hop as small polarons."}, "notes": ["A carrier's mass is the harmonic mean over directions.", "The distance to the next band is the least at one k-point, among the states within 0.1 eV of the edge.", "Values are capped at 50 mₑ. A heavier mass is only rough, and the interpolation's noise can make it far too light.", "Coordinates of k are in the reciprocal axes of the conventional cell.", "The remaining notes are on the crystal's structure and ground state.", "In a crystal of molecules, the gap in r²SCAN+rVV10 was typically 35 to 45% narrower than by G₀W₀ in our tests."], "structure": {"cell": {"a": 8.527, "b": 8.644, "c": 9.836, "alpha": 105.12, "beta": 93.24, "gamma": 118.1}, "sites": [["C", "2i", 0.0435, 0.3982, 0.0651], ["C", "2i", 0.0718, 0.5419, 0.8752], ["C", "2i", 0.1138, 0.4381, 0.9437], ["C", "2i", 0.1307, 0.0241, 0.3829], ["C", "2i", 0.1418, 0.5864, 0.7517], ["C", "2i", 0.1847, 0.7135, 0.5788], ["C", "2i", 0.2429, 0.2794, 0.9802], ["C", "2i", 0.2437, 0.0169, 0.2704], ["C", "2i", 0.2783, 0.622, 0.5433], ["C", "2i", 0.3429, 0.9119, 0.2828], ["C", "2i", 0.3535, 0.1874, 0.9635], ["C", "2i", 0.4433, 0.1901, 0.8342], ["C", "2i", 0.4504, 0.9101, 0.1649], ["H", "2i", 0.0233, 0.8849, 0.3744], ["H", "2i", 0.065, 0.1032, 0.3701], ["H", "2i", 0.1559, 0.9526, 0.1626], ["H", "2i", 0.1677, 0.7978, 0.5217], ["H", "2i", 0.2146, 0.0901, 0.492], ["H", "2i", 0.2447, 0.7692, 0.2757], ["H", "2i", 0.2664, 0.0431, 0.9591], ["H", "2i", 0.3477, 0.6169, 0.4551], ["H", "2i", 0.3446, 0.1583, 0.2766], ["H", "2i", 0.3393, 0.1226, 0.7347], ["H", "2i", 0.3562, 0.8467, 0.0602], ["H", "2i", 0.4346, 0.9771, 0.3889], ["H", "2i", 0.458, 0.2525, 0.0627], ["H", "2i", 0.4551, 0.9464, 0.8283], ["H", "2i", 0.467, 0.6665, 0.1618], ["N", "2i", 0.1087, 0.693, 0.6951], ["N", "2i", 0.225, 0.3693, 0.8992], ["S", "2i", 0.1239, 0.2699, 0.1208], ["S", "2i", 0.2724, 0.5052, 0.6608]], "relaxed_in": "r²SCAN+rVV10", "starting_structure": "a measured one from the Crystallography Open Database"}, "values": {"electron_mass_mₑ": 4.3, "electron_masses_by_direction_mₑ": {"along c": 1.6, "at 19° from b": 28, "at 11° from the normal to the bc plane": "over 50"}, "electron_density_of_states_mass_mₑ": 6.9, "effective_density_of_conduction_states_at_300_K_per_cm3": 4.6e+20, "conduction_bottom_at": "zone-boundary point k = (0.5, −0.5, 0)", "distance_to_the_next_conduction_band_eV": 1.15, "hole_mass_mₑ": 1.9, "hole_masses_by_direction_mₑ": {"at 2° from c": 0.73, "at 17° from b": 7.1, "at 4° from the normal to the bc plane": 13}, "hole_density_of_states_mass_mₑ": 4.4, "effective_density_of_valence_states_at_300_K_per_cm3": 2.3e+20, "valence_top_at": "near k = (−0.22, 0.38, 0.01)", "distance_to_the_next_valence_band_eV": 0.64}, "ground_state": {"method": "r²SCAN+rVV10", "program": "dft", "energy_above_hull_meV_per_atom": 143, "magnetic_order": "none"}, "notes_on_the_results": {"notes": ["Electrons, whose edge lies at the zone-boundary point k = (0.5, −0.5, 0): 1.55 mₑ along c, 27.8 at 19° from b and 97 at 11° from the normal to the bc plane, with a harmonic mean of 4.33. Their density-of-states mass, with all bands and valleys, is 6.93 mₑ. At the edge's own wavevector, the next band lies 1.29 eV higher. Among the states within 0.1 eV of the edge, that vertical distance falls to about 1.15 eV.", "The valence band comes within 0.02 eV of its top at the zone-boundary point k = (0.5, −0.5, 0) too."]}, "run_times": {"this_property": ["r²SCAN+rVV10 single point with band energies, 5 runs (64 atoms, 18 k-points): from 11 s (bands at 51 k-points) to 75 s (bands at 265 k-points) on 16 vCPUs, summing to 3.8 min.", "BoltzTraP2, band interpolation and Boltzmann transport (64 atoms, 2 bands, 563 irreducible k-points): 5 s on 4 vCPUs (AMD EPYC).", "Together these used 61 vCPU-minutes."]}}